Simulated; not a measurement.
{"formula": "ScHfRuGa", "space_group": "P4mm", "property": "plasma frequency and Fermi velocity", "method": {"name": "r²SCAN", "program": "The DFT code and BoltzTraP2 26.3.1", "known_error": "In our tests on 28 metals, its plasma frequencies missed the measured ones by 13% in the median and were mostly too high, most of all in the magnets Fe and FeSn, at 1.7 and 2.6 times the measured."}, "notes": ["BoltzTraP2 interpolated the bands from 256 irreducible k-points. The sums over the Fermi surface are at 300 K, without spin–orbit coupling. The plasma frequency is Drude's, unscreened. All electrons are taken to have one mean free path λ, which isn't calculated. Correlations that make electrons heavier are left out."], "structure": {"cell": {"a": 3.264, "c": 6.586}, "sites": [["Sc", "1a", 0, 0, 0], ["Hf", "1a", 0, 0, 0.4769], ["Ru", "1b", 0.5, 0.5, 0.2463], ["Ga", "1b", 0.5, 0.5, 0.7394]], "relaxed_in": "r²SCAN", "starting_structure": "a calculated one from the Alexandria database"}, "values": {"plasma_frequency_eV": 3.1, "rms_fermi_velocity_1e5_m_per_s": 4.75, "resistivity_times_mean_free_path_1e-16_ohm_m2": 26.8, "lowest_plasma_frequency_eV": 2.41, "highest_plasma_frequency_eV": 4.14, "resistivity_times_mean_free_path_along_best_axis_1e-16_ohm_m2": 15.6, "resistivity_times_mean_free_path_along_worst_axis_1e-16_ohm_m2": 41.6}, "ground_state": {"method": "r²SCAN", "program": "dft", "energy_above_hull_meV_per_atom": 93, "magnetic_order": "none"}, "notes_on_the_results": {"notes": ["The plasma frequency is 2.41 eV in the ab plane and 4.14 along c, with a root mean square of 3.10. On their own k-mesh, these sums have 0.29 states per eV and atom at the Fermi level.", "The resistivity times λ is 41.6 × 10⁻¹⁶ Ω m² in the ab plane and 15.6 along c, with a harmonic mean of 26.8."]}, "run_times": {"this_property": ["r²SCAN single point with band energies, 3 runs (4 atoms, 576 k-points): from 18 s (bands at 108 k-points) to 28 s (bands at 320 k-points) on 4 vCPUs (Intel Xeon), summing to 70 s.", "BoltzTraP2, band interpolation and Boltzmann transport, 2 runs (4 atoms, 4 bands): 5 s (108 irreducible k-points) and 6 s (256 irreducible k-points) on 4 vCPUs (AMD EPYC).", "Together these used 5.4 vCPU-minutes."]}}